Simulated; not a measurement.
{"formula": "BiMgO3", "space_group": "R3", "property": "Raman spectrum", "method": {"name": "harmonic modes at Γ, from force constants, Born charges and Raman tensors by perturbation theory in r²SCAN, with Placzek's formula for a powder's areas at 532 nm and 300 K, off resonance", "program": "The DFT code, with our own scripts for the modes, their symmetries and their areas", "known_error": "In our tests on 40 insulators, half of 110 measured Raman lines were met within 1.4%, and nine in ten within 7%; the line of largest area was the one that is measured strongest in 8 of 10 crystals (whose spectra we took from memory), and no efficiency was set against a measured one."}, "notes": ["Strongest means of largest area. Widths aren't calculated, and a narrow line may stand taller.", "Only a few kinds of bond are examined in naming a mode's motion, so it may also stretch others.", "The vibrations are calculated without spin–orbit coupling, which can shift them with such heavy atoms.", "Stability away from Γ wasn't calculated.", "The remaining notes are on the crystal's structure and ground state.", "The gap in r²SCAN is typically 20 to 30% too narrow, by our tests."], "caution": "Some of these results are doubtful; see the notes after them.", "values": {"lines_allowed_by_symmetry": 18, "strongest_line_cm-1": 602, "strongest_line_percent_of_area": 37, "strongest_line_efficiency_1e-9_per_cm_per_sr": 1600, "total_efficiency_1e-9_per_cm_per_sr": 4400, "lines": [{"frequency_cm-1": 103, "symmetry": "A", "area_percent_of_strongest": 13, "kinetic_energy_and_motion": "Bi 94%"}, {"frequency_cm-1": 127, "symmetry": "E", "area_percent_of_strongest": 7, "kinetic_energy_and_motion": "Bi 74%, O 20%"}, {"frequency_cm-1": 207, "symmetry": "E", "area_percent_of_strongest": 9, "kinetic_energy_and_motion": "Bi 36%, O 34%, Mg 30%"}, {"frequency_cm-1": 238, "symmetry": "E", "area_percent_of_strongest": 7, "kinetic_energy_and_motion": "O 87%"}, {"frequency_cm-1": 266, "symmetry": "A", "area_percent_of_strongest": 18, "kinetic_energy_and_motion": "O 83%"}, {"frequency_cm-1": 280, "symmetry": "A", "area_percent_of_strongest": 14, "kinetic_energy_and_motion": "Mg 85%; stretches Mg–O"}, {"frequency_cm-1": 285, "symmetry": "E", "area_percent_of_strongest": 15, "kinetic_energy_and_motion": "O 57%, Mg 41%"}, {"frequency_cm-1": 288, "symmetry": "A", "area_percent_of_strongest": 19, "kinetic_energy_and_motion": "O 78%, Mg 20%"}, {"frequency_cm-1": 317, "symmetry": "E", "area_percent_of_strongest": 4, "kinetic_energy_and_motion": "O 48%, Mg 46%; stretches Mg–O"}, {"frequency_cm-1": 326, "symmetry": "A", "area_percent_of_strongest": 8, "kinetic_energy_and_motion": "Mg 75%, O 16%; stretches Mg–O"}, {"frequency_cm-1": 328, "symmetry": "E", "area_percent_of_strongest": 4, "kinetic_energy_and_motion": "O 50%, Mg 49%; stretches Mg–O"}, {"frequency_cm-1": 355, "symmetry": "A", "area_percent_of_strongest": 1, "kinetic_energy_and_motion": "O 94%"}, {"frequency_cm-1": 402, "symmetry": "E", "area_percent_of_strongest": 6, "kinetic_energy_and_motion": "O 98%; stretches Bi–O"}, {"frequency_cm-1": 459, "symmetry": "A", "area_percent_of_strongest": 3, "kinetic_energy_and_motion": "O 97%; stretches Bi–O"}, {"frequency_cm-1": 475, "symmetry": "E", "area_percent_of_strongest": 2, "kinetic_energy_and_motion": "O 93%; stretches Bi–O and Mg–O"}, {"frequency_cm-1": 529, "symmetry": "A", "area_percent_of_strongest": 26, "kinetic_energy_and_motion": "O 98%; stretches Bi–O and Mg–O"}, {"frequency_cm-1": 548, "symmetry": "E", "area_percent_of_strongest": 14, "kinetic_energy_and_motion": "O 96%; stretches Bi–O and Mg–O"}, {"frequency_cm-1": 602, "symmetry": "A", "area_percent_of_strongest": 100, "kinetic_energy_and_motion": "O 99%; stretches Bi–O and Mg–O"}], "optical_modes_by_where_symmetry_allows_them": {"Raman and infrared": "9A + 9E"}, "mean_electronic_permittivity": 5.08}, "structure": {"cell": {"a": 5.542, "c": 14.216}, "sites": [["Bi", "3a", 0, 0, 0], ["Bi", "3a", 0, 0, 0.2738], ["Mg", "3a", 0, 0, 0.4829], ["Mg", "3a", 0, 0, 0.7745], ["O", "9b", 0.017, 0.313, 0.8731], ["O", "9b", 0.0289, 0.6151, 0.0435]], "relaxed_in": "r²SCAN", "starting_structure": "a calculated one from the Alexandria database"}, "ground_state": {"method": "r²SCAN", "program": "dft", "energy_above_hull_meV_per_atom": 76, "magnetic_order": "none"}, "notes_on_the_results": {"notes": ["In the vibration at 602 cm⁻¹, with the largest move of an atom taken as 0.1 Å, the first-order changes of length include −0.03 to +0.10 Å for Mg–O (2.04 to 2.19 Å long, and changing most at 2.04) and −0.10 to 0.00 Å for Bi–O (2.10 to 2.47 Å long, and changing most at 2.14).", "For the three strongest lines, the sites with at least 15% of the kinetic energy are: O2 (71%) and O1 (28%) in the A line at 602 cm⁻¹; O1 (54%) and O2 (44%) in the A line at 529 cm⁻¹; O2 (39%), O1 (39%) and Mg1 (19%) in the A line at 288 cm⁻¹. An element's sites are numbered in the structure's order.", "With a least direct gap of only 1.80 eV in r²SCAN, the Raman strengths are rough, and in our test a gap of 1.2 eV gave ZnO the wrong strongest line. They grow fast as a gap narrows, so any error in the gap shows in them, and a laser of 2.33 eV that is near the real gap, or above it, gives other strengths, by resonance.", "Polar modes are given at their transverse frequencies, with only the Raman area that is scattered within about 15 cm⁻¹ of those. Their longitudinal and oblique waves scatter at other frequencies, up to 612 cm⁻¹, and are left out of the lines, the total and the shares."]}, "run_times": {"this_property": ["r²SCAN DFPT Γ-point phonons, permittivity and Born charges with their ground state (10 atoms, 5×5×5 k-mesh, further k-points of its own for the field's response): 61 s on 4 vCPUs (Intel Xeon 6975P-C).", "r²SCAN DFPT Raman tensors and χ⁽²⁾ with their ground state (10 atoms, 4×4×4 k-mesh, further k-points of its own for the field's response): 44 s on 16 vCPUs (AMD EPYC).", "Together these used 16 vCPU-minutes."]}}